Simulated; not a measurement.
{"material": "amorphous SiO₂/largely crystalline HfO₂ with an oxide layer of 50% Be and 50% V", "family": "dipole layers between amorphous silica and largely crystalline hafnia", "design": {"dopant": "V", "codopant": "Be", "share": 50}, "added_cations_1e14_per_cm2": {"Be": 3.63, "V": 3.63}, "method": "Learned potentials made this structure. NEP89 quenched the two films, and PET-MAD relaxed them, and then, with every mass set to 25 u, melted the middle of the stack at 5000 K, held it at 3200 K for 4.5 ps, cooled it to 1400 K in 9 ps and then to 100 K, and relaxed it. r²SCAN at 500 eV (PAW, Γ point, dipole correction) then relaxed it for up to 12 steps, towards 0.12 eV/Å. Atoms tagged 0 stayed where the potentials put them, and those tagged 2 moved as one body. The undoped stacks' and crystalline oxides' values were calculated beforehand in the DFT code, with the same PAW files. A threshold shift is the vacuum step of a blank, which is the same stack with a layer of HfO₂, less this stack's.", "check_against_measurements": "This method missed its check: for six elements, differences between mean shifts were 0.32 V off, where 0.25 was allowed and predicting no change gives 0.44. That supports a large change's direction, and not its size. The other quantities are unchecked. No measured shift was compared for Be. No measured shift was compared for V.", "limits": "There is no silicon channel, gate metal or fixed charge, and the layer was put at the interface by hand. The potentials have no explicit long-range electrostatics. PET-MAD's energies favour large dipoles more than r²SCAN's do, so it probably exaggerates differences between layers. The slab's free faces can set its gap. The melt's height is fixed by an assumed volume for each oxide, which the added thickness mostly repeats.", "note": "This is one small glass. Its step scatters from glass to glass by 0.6 to 1.2 V, depending on the layer, so only the mean of many is a prediction. A state's shares are as the DFT code divides it among the atoms, and another division would give other shares.", "zero_of_the_shifts": "The blank only adds HfO₂ to HfO₂, which should shift nothing, yet its vacuum step lies 0.26 ± 0.05 V from that of the stack with no layer, for an unknown cause. So the zero of these shifts is unsure by about that much, and those from the blank were mostly more negative than the measured ones.", "threshold_shift_of_all_cells_V": {"mean": 0.004, "standard_error": 0.084, "cells": 123, "mean_from_the_stack_with_no_layer": 0.261}, "r2SCAN": {"vacuum_step_hafnia_less_silica_eV": -0.286, "slab_gap_eV": 1.508, "highest_filled_state_shares": {"Si": 0.0, "O": 0.95, "Hf": 0.05, "V": 0.0, "Be": 0.0}, "lowest_empty_state_shares": {"Si": 0.0, "O": 0.26, "Hf": 0.03, "V": 0.72, "Be": 0.0}, "threshold_shift_V": -1.796, "largest_force_left_eV_per_angstrom": 0.061, "dopants": {"Be": {"effective_coordination_number": 3.27, "oxygen_bond_angstrom": 1.584, "share_of_its_oxygens_on_Si": 0.57, "share_of_its_oxygens_on_Hf": 0.43}, "V": {"effective_coordination_number": 4.17, "oxygen_bond_angstrom": 1.755, "share_of_its_oxygens_on_Si": 0.12, "share_of_its_oxygens_on_Hf": 0.69}}, "Si_O_Si_bridges": 41, "oxygens_on_one_Si": 13, "O_O_bonds": 0}, "structure_from_the_learned_potentials": {"cell_angstrom": [10.5, 10.5, 29.0], "elements": "Si Si Si O O Si O Si O O O O O Si O Si O Si O O O Si O O Si O O O O O Si Si Si O Si Si O Si O O O O Si O Si O O O O O Si Si O O O Si Si O O O Si O O Si O O O O O O O O Hf O O O Hf O O O O O O O O O O O Hf Hf O O O O Hf O Hf Hf Hf Hf Hf O O O O Hf O Hf O Hf Hf O O O O Hf O O Hf O Hf Hf Hf O O Hf Hf O Hf Hf O O O O Hf O O O O O O O O O O O V O O O O O Be O O O Be Be V V O O O V O Be", "tags": "1000001001111010101000100000111111001100000110100011111111101111011010001222122122122221111112211121212112121222112111222112211122122121112212211111111111111111111111", "positions_angstrom": [[6.205, 6.752, 12.724], [4.351, 6.326, 8.982], [2.448, 8.462, 8.133], [2.838, 4.144, 6.293], [7.627, 9.33, 5.435], [5.653, 1.527, 7.883], [5.033, 0.855, 9.212], [7.677, 0.293, 6.13], [6.146, 0.677, 6.563], [2.895, 4.375, 13.185], [7.11, 6.416, 14.06], [3.571, 6.4, 10.398], [4.735, 7.205, 13.072], [7.079, 5.138, 6.236], [8.78, 9.772, 12.383], [1.261, 4.443, 6.543], [2.207, 3.958, 10.619], [0.442, 7.311, 6.484], [3.458, 10.204, 11.184], [1.574, 8.473, 6.75], [0.241, 3.421, 5.742], [9.214, 2.897, 6.058], [7.432, 3.151, 11.205], [8.537, 1.519, 5.399], [8.112, 7.9, 6.066], [5.745, 7.101, 8.824], [7.882, 7.853, 7.686], [10.353, 6.924, 7.935], [10.037, 3.694, 10.382], [2.112, 7.31, 12.292], [9.94, 7.005, 9.532], [2.132, 7.106, 10.753], [6.165, 3.712, 12.085], [0.72, 6.027, 10.224], [7.291, 6.694, 8.676], [4.309, 4.074, 6.972], [7.56, 5.323, 19.696], [8.697, 6.049, 13.944], [3.362, 9.729, 8.481], [4.557, 2.524, 7.284], [8.149, 4.062, 5.674], [8.451, 0.153, 7.548], [8.473, 1.536, 8.416], [9.701, 8.209, 10.571], [3.601, 0.282, 9.655], [7.405, 5.312, 7.827], [1.688, 8.212, 9.607], [3.285, 7.091, 8.048], [7.002, 2.208, 8.486], [9.685, 7.836, 5.631], [2.42, 7.254, 16.06], [8.954, 2.62, 10.985], [8.46, 6.324, 9.736], [4.685, 3.262, 11.539], [2.947, 0.057, 17.6], [8.725, 8.259, 11.946], [2.122, 0.702, 11.428], [8.981, 1.378, 9.928], [0.78, 0.056, 11.88], [4.376, 4.826, 8.406], [3.097, 3.402, 11.897], [6.178, 5.31, 11.923], [2.523, 1.971, 12.351], [0.884, 4.358, 9.796], [0.984, 4.418, 8.163], [2.289, 1.255, 9.832], [0.956, 7.848, 16.036], [9.368, 2.627, 7.656], [7.147, 7.762, 11.8], [7.318, 6.586, 5.501], [1.026, 5.926, 5.905], [5.529, 4.662, 6.046], [1.663, 10.168, 19.292], [3.881, 6.606, 21.778], [6.368, 1.359, 23.537], [3.881, 10.105, 21.78], [6.811, 3.437, 19.52], [6.41, 6.606, 21.581], [1.163, 6.602, 21.602], [5.624, 3.239, 17.811], [6.367, 4.857, 23.535], [3.569, 1.352, 23.598], [5.612, 6.367, 18.104], [8.808, 8.353, 23.601], [1.123, 4.852, 23.558], [6.368, 8.362, 23.531], [9.138, 3.099, 21.786], [7.69, 1.572, 19.708], [4.063, 1.588, 18.297], [9.538, 4.458, 16.871], [2.303, 2.695, 15.19], [0.118, 4.772, 19.943], [6.38, 3.101, 13.628], [6.41, 10.113, 21.577], [2.42, 6.603, 23.181], [8.544, 0.652, 14.59], [1.218, 6.522, 19.275], [8.615, 2.777, 14.164], [10.255, 1.35, 22.081], [6.509, 10.252, 19.569], [7.661, 10.104, 23.165], [10.219, 6.313, 17.741], [1.165, 10.104, 21.6], [3.566, 8.383, 15.882], [2.678, 6.417, 17.487], [2.42, 3.101, 23.181], [10.216, 8.102, 19.777], [10.252, 4.85, 22.083], [5.709, 8.351, 19.984], [7.661, 6.603, 23.168], [2.42, 10.103, 23.182], [9.137, 10.101, 21.784], [2.201, 8.311, 19.473], [2.616, 1.432, 19.736], [6.412, 3.102, 21.578], [1.459, 3.235, 19.516], [0.413, 2.849, 17.702], [5.239, 1.381, 19.938], [7.66, 3.1, 23.167], [3.568, 8.353, 23.597], [4.999, 4.855, 22.062], [5.73, 3.199, 15.72], [4.04, 4.981, 18.222], [1.165, 3.097, 21.599], [3.883, 3.104, 21.782], [9.271, 1.474, 18.465], [4.582, 9.967, 16.226], [7.943, 0.668, 17.03], [4.998, 8.357, 22.06], [5.0, 1.355, 22.061], [2.566, 5.045, 19.621], [1.124, 8.354, 23.558], [8.807, 4.85, 23.599], [4.754, 1.493, 15.961], [10.254, 8.353, 22.083], [4.217, 4.496, 15.88], [7.834, 7.655, 18.61], [0.058, 10.121, 18.039], [1.124, 1.354, 23.558], [8.81, 1.349, 23.6], [8.504, 3.402, 18.242], [9.138, 6.602, 21.789], [3.567, 4.854, 23.596], [10.078, 2.936, 15.446], [5.096, 4.616, 19.947], [2.707, 6.334, 14.722], [6.622, 6.758, 19.408], [1.229, 4.658, 15.992], [8.921, 4.561, 13.337], [5.445, 10.281, 17.931], [9.309, 6.054, 15.462], [2.987, 3.239, 17.992], [10.109, 7.206, 16.3], [6.439, 9.575, 15.426], [0.074, 1.45, 19.96], [8.478, 9.926, 19.19], [1.015, 2.962, 16.133], [9.843, 0.314, 12.237], [8.041, 10.064, 15.77], [2.62, 4.342, 14.984], [9.385, 7.185, 13.008], [9.016, 8.657, 16.505], [9.422, 1.934, 12.386], [9.353, 8.705, 18.413], [7.685, 3.707, 15.809], [3.247, 6.948, 13.321]]}, "structure_after_r2SCAN": {"cell_angstrom": [10.5, 10.5, 29.0], "elements": "Si Si Si O O Si O Si O O O O O Si O Si O Si O O O Si O O Si O O O O O Si Si Si O Si Si O Si O O O O Si O Si O O O O O Si Si O O O Si Si O O O Si O O Si O O O O O O O O Hf O O O Hf O O O O O O O O O O O Hf Hf O O O O Hf O Hf Hf Hf Hf Hf O O O O Hf O Hf O Hf Hf O O O O Hf O O Hf O Hf Hf Hf O O Hf Hf O Hf Hf O O O O Hf O O O O O O O O O O O V O O O O O Be O O O Be Be V V O O O V O Be", "tags": "1000001001111010101000100000111111001100000110100011111111101111011010001222122122122221111112211121212112121222112111222112211122122121112212211111111111111111111111", "positions_angstrom": [[6.342, 7.064, 12.511], [4.351, 6.326, 8.982], [2.448, 8.462, 8.133], [2.838, 4.144, 6.293], [7.627, 9.33, 5.435], [5.653, 1.527, 7.883], [5.032, 0.849, 9.203], [7.677, 0.293, 6.13], [6.146, 0.677, 6.563], [3.017, 4.721, 13.075], [7.255, 6.745, 13.849], [3.55, 6.419, 10.387], [4.876, 7.549, 12.806], [7.079, 5.138, 6.236], [8.809, 10.124, 12.184], [1.261, 4.443, 6.543], [2.223, 4.066, 10.605], [0.442, 7.311, 6.484], [3.472, 10.317, 11.216], [1.574, 8.473, 6.75], [0.241, 3.421, 5.742], [9.214, 2.897, 6.058], [7.467, 3.38, 11.048], [8.537, 1.519, 5.399], [8.112, 7.9, 6.066], [5.745, 7.101, 8.824], [7.882, 7.853, 7.686], [10.353, 6.924, 7.935], [10.03, 3.837, 10.28], [2.167, 7.56, 12.223], [9.925, 7.091, 9.505], [2.133, 7.179, 10.724], [6.282, 4.025, 11.966], [0.719, 6.128, 10.236], [7.291, 6.694, 8.676], [4.309, 4.074, 6.972], [7.895, 6.051, 19.495], [8.874, 6.484, 13.791], [3.362, 9.729, 8.481], [4.557, 2.524, 7.284], [8.149, 4.062, 5.674], [8.451, 0.153, 7.548], [8.473, 1.536, 8.416], [9.688, 8.438, 10.34], [3.59, 0.305, 9.653], [7.405, 5.312, 7.827], [1.68, 8.262, 9.577], [3.285, 7.091, 8.048], [7.002, 2.208, 8.486], [9.685, 7.836, 5.631], [2.702, 7.887, 15.84], [8.959, 2.783, 10.891], [8.475, 6.375, 9.744], [4.788, 3.558, 11.479], [3.259, 0.744, 17.454], [8.787, 8.619, 11.744], [2.213, 0.902, 11.474], [8.997, 1.468, 9.928], [0.856, 0.366, 12.02], [4.376, 4.826, 8.406], [3.208, 3.643, 11.865], [6.312, 5.616, 11.715], [2.732, 2.181, 12.342], [0.906, 4.459, 9.782], [0.984, 4.418, 8.163], [2.324, 1.339, 9.834], [1.221, 8.428, 15.752], [9.368, 2.627, 7.656], [7.236, 8.084, 11.578], [7.318, 6.586, 5.501], [1.026, 5.926, 5.905], [5.529, 4.662, 6.046], [1.993, 10.886, 19.131], [4.276, 7.351, 21.621], [6.763, 2.105, 23.38], [4.276, 10.85, 21.623], [7.157, 4.138, 19.351], [6.806, 7.351, 21.423], [1.559, 7.347, 21.444], [5.946, 3.937, 17.657], [6.762, 5.602, 23.378], [3.964, 2.097, 23.441], [5.941, 7.112, 17.915], [9.203, 9.099, 23.444], [1.518, 5.598, 23.4], [6.763, 9.108, 23.373], [9.533, 3.844, 21.629], [8.056, 2.286, 19.544], [4.403, 2.284, 18.153], [9.864, 5.123, 16.715], [2.61, 3.234, 15.211], [0.493, 5.5, 19.783], [6.589, 3.55, 13.521], [6.805, 10.858, 21.419], [2.815, 7.348, 23.024], [8.938, 1.081, 14.46], [1.57, 7.232, 19.083], [8.893, 3.25, 14.11], [10.65, 2.096, 21.924], [6.87, 10.991, 19.408], [8.056, 10.849, 23.008], [10.547, 6.947, 17.543], [1.56, 10.849, 21.443], [3.811, 9.052, 15.637], [2.975, 7.096, 17.289], [2.815, 3.847, 23.023], [10.57, 8.792, 19.616], [10.648, 5.596, 21.926], [6.07, 9.074, 19.825], [8.056, 7.349, 23.01], [2.815, 10.848, 23.024], [9.532, 10.847, 21.627], [2.536, 9.03, 19.278], [2.982, 2.132, 19.59], [6.808, 3.847, 21.421], [1.827, 3.959, 19.374], [0.753, 3.523, 17.595], [5.624, 2.141, 19.772], [8.056, 3.845, 23.01], [3.963, 9.098, 23.44], [5.394, 5.601, 21.904], [6.006, 3.838, 15.573], [4.383, 5.701, 18.059], [1.56, 3.842, 21.442], [4.278, 3.85, 21.625], [9.631, 2.161, 18.309], [4.841, 10.612, 16.116], [8.274, 1.268, 16.92], [5.393, 9.102, 21.902], [5.396, 2.1, 21.904], [2.935, 5.79, 19.464], [1.519, 9.1, 23.401], [9.202, 5.595, 23.442], [5.072, 2.127, 15.83], [10.649, 9.098, 21.926], [4.482, 5.108, 15.722], [8.178, 8.392, 18.479], [0.384, 10.812, 17.862], [1.52, 2.1, 23.401], [9.206, 2.095, 23.442], [8.841, 4.099, 18.095], [9.533, 7.348, 21.632], [3.962, 5.6, 23.439], [10.359, 3.426, 15.36], [5.475, 5.385, 19.777], [3.004, 6.861, 14.586], [6.932, 7.468, 19.252], [1.443, 5.245, 15.798], [9.196, 4.996, 13.226], [5.741, 10.968, 17.81], [9.496, 6.654, 15.296], [3.335, 3.954, 17.875], [10.381, 7.819, 16.116], [6.726, 10.167, 15.361], [0.438, 2.157, 19.801], [8.857, 10.634, 19.148], [1.276, 3.532, 16.048], [9.898, 0.646, 12.309], [8.338, 10.615, 15.69], [2.86, 4.878, 14.878], [9.501, 7.604, 12.808], [9.339, 9.256, 16.386], [9.486, 2.259, 12.321], [9.668, 9.414, 18.299], [7.969, 4.262, 15.656], [3.411, 7.359, 13.146]]}, "run_times": ["melt and quench of 2 cells with the learned potential PET-MAD, 64 runs (166 atoms): 1,975 to 5,824 s each on 4 vCPUs (AMD EPYC, Intel Xeon).", "r²SCAN relaxation, 127 runs (166 atoms): 112 to 1,187 s each on 16 vCPUs (AMD EPYC, Intel Xeon).", "HSE06 single point, 4 runs (166 atoms): 580 to 856 s each on 16 vCPUs (AMD EPYC, Intel Xeon)."]}